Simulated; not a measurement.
{"formula": "Tl2AsCl5", "space_group": "I4mm", "property": "electric field gradients and quadrupole couplings", "method": {"name": "r²SCAN+rVV10", "program": "dft", "known_error": "In our tests on 74 crystals, 83 quadrupole couplings of various elements lay typically 10% from the measured ones, and within 25% four times in five, though small ones can be far off."}, "notes": ["The gradients are for atoms at rest. Vzz is the tensor's principal value of largest size. A coupling is the size of eQVzz/h, for the isotope's tabulated quadrupole moment Q (Stone, IAEA, INDC(NDS)-0833, 2021). A site's number counts its element's sites in the structure's order.", "Spin–orbit coupling is left out, which can move the gradients at and beside Tl. In our tests it moved some heavy elements' by next to nothing, and Bi's in Bi₂Se₃ by over half.", "We haven't compared a gradient at Tl with measurement, so the known error doesn't cover it.", "The remaining notes are on the crystal's structure and ground state.", "Without spin–orbit coupling, the gap in r²SCAN+rVV10 of a halide of Tl or Pb is typically about 10% too narrow."], "caution": "Some of these results are doubtful; see the notes after them.", "values": {"sites": {"Tl": {"Vzz_1e21_V_per_m2": -2.07, "asymmetry": 0.93}, "As": {"Vzz_1e21_V_per_m2": -12.3, "asymmetry": 0.0, "isotope": "75As", "quadrupole_coupling_size_MHz": 92.2, "highest_NQR_line_MHz": 46.1}, "Cl1": {"Vzz_1e21_V_per_m2": 27.1, "asymmetry": 0.0, "Vzz_axis": "along c (towards a neighbouring As)", "isotope": "35Cl", "quadrupole_coupling_size_MHz": 53.6, "highest_NQR_line_MHz": 26.8}, "Cl2": {"Vzz_1e21_V_per_m2": 10.6, "asymmetry": 0.1, "Vzz_axis": "at right angles to c (towards a neighbouring As)", "isotope": "35Cl", "quadrupole_coupling_size_MHz": 21.0, "highest_NQR_line_MHz": 10.5}}}, "structure": {"cell": {"a": 7.293, "c": 8.517}, "sites": [["Tl", "4b", 0, 0.5, 0], ["As", "2a", 0, 0, 0.2463], ["Cl", "2a", 0, 0, 0.5021], ["Cl", "8c", 0.2419, 0.2419, 0.2476]], "relaxed_in": "r²SCAN+rVV10", "starting_structure": "a calculated one from the Alexandria database"}, "ground_state": {"method": "r²SCAN+rVV10", "program": "dft", "energy_above_hull_meV_per_atom": 25, "magnetic_order": "none"}, "notes_on_the_results": {"notes": ["By Löwdin's projections, Cl1's p orbital along the axis of Vzz holds 1.42 electrons, and the two across it 1.90 each on average; Cl2's p orbital along the axis of Vzz holds 1.66 electrons, and the two across it 1.86 each on average. These counts move charge from anions to cations, so they compare only between sites with like neighbours, and to about 0.03 electron. In our tests such counts followed large changes of a gradient, but not always those of about 10%.", "Where the asymmetry is near 1, Vzz's sign and axis say little."]}, "run_times": {"this_property": ["r²SCAN+rVV10 single point with electric field gradients (8 atoms, 192 k-points): 23 s on 4 vCPUs (Intel Xeon).", "r²SCAN+rVV10 single point (8 atoms, 192 k-points): 22 s on 4 vCPUs (Intel Xeon).", "Together these used 3.0 vCPU-minutes."]}}